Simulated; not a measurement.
{"formula": "FeGa2S4", "space_group": "P-3m1", "property": "surface energy and band edges", "of": {"face": "(0 0 0 1)", "termination": "S, with Ga at 1.01 Å beneath it as cut"}, "method": {"name": "r²SCAN+rVV10 on a slab, with HSE06 for the band edges that are marked so", "program": "dft", "known_error": "Magnets with a gap are untested, and on ten faces of other crystals ionisation energies were on average 0.8 eV too low in r²SCAN and 0.4 eV off in HSE06, and up to 1.7 and 1.1 too low."}, "notes": ["The slab was started in the crystal's magnetic order, and no other was tried at the face.", "Layers, chains or molecules can stay where the learned potential left them, with forces under the limit, so the outer atoms' moves are unsure.", "The moments are sizes, for each element's outermost atoms, however deep those lie. Each is within a sphere whose radius is about 0.4 of its atom's shortest bond, so a change in that bond at the face changes the value by that alone.", "The cut breaks no bond between nearest neighbours.", "The slab's atoms weren't shaken in DFT, so any distortion that orders the orbitals at the face may have been missed. In our tests with a U on six faces whose ions have a choice of orbitals, shaking lowered two surface energies, by 12 and 23%.", "The slab is bare and stoichiometric. A learned potential (PET-OMat) chose its cut and starting positions, from which r²SCAN+rVV10 relaxed it, with its middle held. A reconstruction may have been missed.", "The remaining notes are on the crystal's structure and ground state.", "A real form can lie above another if it is made at high pressure or temperature. DFT can also misrank two forms, as r²SCAN puts rutile above anatase, and hcp Co above bcc.", "Without a U, the gap in r²SCAN+rVV10 of a compound with moments on an open d shell can be several times too narrow.", "r²SCAN+rVV10 can choose the wrong magnetic order, or give one to a crystal that really has none."], "caution": "The crystal's structure or ground state is in some doubt; see the notes after the results.", "structure": {"cell": {"a": 3.638, "c": 12.181}, "sites": [["Fe", "1a", 0, 0, 0], ["Ga", "2d", "1/3", "2/3", 0.2864], ["S", "2d", "1/3", "2/3", 0.1059], ["S", "2d", "1/3", "2/3", 0.6305]], "relaxed_in": "r²SCAN+rVV10", "starting_structure": "a measured one from the Crystallography Open Database", "slab": {"atoms": 56, "thickness_A": 24.4, "surface_cell": {"a": 3.63, "b": 12.62, "gamma": 90.0}}}, "values": {"surface_energy_J_per_m2": 0.14, "cleavage_energy_meV_per_A2": 16.9, "ionisation_energy_eV": 4.55, "electron_affinity_eV": 3.89, "ionisation_energy_hse06_eV": 5.3, "electron_affinity_hse06_eV": 3.45, "gap_at_face_eV": 0.65, "tensile_surface_stress_averaged_over_directions_N_per_m": 0.1, "outer_atoms_move_out_from_slab_middle_A": {"S": 0.0}, "moment_within_spheres_of_topmost_atoms_μB": {"Fe": 3.43}, "their_moment_within_spheres_in_the_crystal_μB": {"Fe": 3.43}}, "ground_state": {"method": "r²SCAN+rVV10", "program": "dft", "energy_above_hull_meV_per_atom": 27, "magnetic_order": "antiferromagnetic"}, "notes_on_the_results": {"notes": ["The remaining notes are on the crystal's structure and ground state.", "The crystal lies 27 meV per atom above another structure of this formula, one from our own calculations in space group P-42m.", "In its magnetic order, a distortion shifts atoms by up to 0.07 Å, which is averaged out in the structure that is given."]}, "run_times": {"this_property": ["The learned potential PET-OMat, first guess at the structure, which DFT may not use (28 atoms): 9 s on 4 vCPUs (Intel Xeon).", "The learned potential PET-OMat, screening and relaxations of candidate slabs, 2 runs: 2.2 min (at most 96 atoms, 6 faces) and 11 min (at most 200 atoms, 8 faces) on 16 vCPUs.", "r²SCAN+rVV10 relaxation in a fixed cell, 2 runs (14 k-points, spin-polarised, cell with vacuum): 38 s (28 atoms, 4 steps) and 44 s (56 atoms, 2 steps) on 16 vCPUs.", "r²SCAN+rVV10 single point, 2 runs (28 atoms, spin-polarised): 60 s (24 k-points, cell with vacuum) and 70 s (72 k-points) on 4 vCPUs.", "r²SCAN+rVV10 single point, 2 runs (spin-polarised, cell with vacuum): 18 s (28 atoms, 10 k-points) and 1.8 min (56 atoms, 24 k-points) on 16 vCPUs (AMD EPYC).", "r²SCAN+rVV10 single point with band energies, 3 runs (spin-polarised): from 14 s (28 atoms, 18 k-points, bands at 1 k-point) to 1.8 min (56 atoms, 24 k-points, bands at 21 k-points, cell with vacuum) on 16 vCPUs (AMD EPYC), summing to 2.4 min.", "HSE06 single point with band energies (28 atoms, 18 k-points, bands at 4 k-points, spin-polarised): 4.0 min on 16 vCPUs (AMD EPYC).", "HSE06 single point (28 atoms, 10 k-points, spin-polarised, cell with vacuum): 8.1 min on 16 vCPUs (AMD EPYC).", "Together these used 8.4 vCPU-hours."]}}